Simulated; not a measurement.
{"formula": "Ag2BeSnSe4", "space_group": "I-4", "property": "point defect", "of": {"defect": "Ag on Sn's site"}, "method": {"name": "HSE06 supercell at one k-point, with the atoms held where r²SCAN+rVV10 left them after a search in PBEsol, and corrected for its size, with a higher spin's energy counted from its closed shell's by a second code", "program": "VASP 6.6.1, with our DFT code for the band gap and the permittivities, our DFT code for the step to the valence-band top, our DFT code for the energy of a higher spin against its closed shell, and pydefect 0.10.1 for the correction", "known_error": "This sort of defect wasn't checked systematically, but donors' levels deeper than 0.1 eV were 0.3 eV from measured ones on average, and anion vacancies' 0.5 eV. Any check of this hybrid's levels against measurement, here or in the notes, used r²SCAN's step from the supercell's highest filled level to the valence-band top. None was repeated with the hybrid's own step, which is used here. That step is calculated in our DFT code, and is taken to be the same in VASP. None of those checks against measurement had a state whose energy was counted from its closed shell's by a second code, as one is here."}, "notes": ["Charges from +3 to −3 were calculated, in a supercell of 48 atoms whose images lie 10.9 Å apart. There, at one mean-value k-point, away from Γ, VASP relaxed 19 defect structures with PBEsol, and then, with r²SCAN+rVV10, the best at each charge that the defect held. A relaxation stops, often at its first step in the second functional, once it is predicted to gain under 4 meV more in the first or 8 meV in the second, and that gain is counted. One that runs out of steps may have up to 50 meV left. The size correction (after Kumagai and Oba) uses a static permittivity of 10.9 to 11.1 by axis.", "Where Ag has a partly filled d or f shell, its levels are less sure, since its structures and spins are r²SCAN's, and a hybrid too can misplace such a shell.", "The remaining notes are on the crystal's structure and ground state.", "r²SCAN+rVV10 puts Cu's and Ag's filled d levels too high, so such a compound's gap is typically 0.6 to 1.1 eV too narrow, and can close."], "caution": "Some of these results are doubtful; see the notes after them.", "values": {"host_band_gap_eV": 1.43, "stable_charges": [0, -1, -2], "further_charges_may_be_stable": true, "transition_levels": [{"charges": "0/-1", "above_valence_band_eV": 0.48, "below_conduction_band_eV": 0.95}, {"charges": "-1/-2", "above_valence_band_eV": 0.9, "below_conduction_band_eV": 0.53}]}, "structure": {"cell": {"a": 5.965, "c": 10.844}, "sites": [["Ag", "2a", 0, 0, 0], ["Ag", "2c", 0, 0.5, 0.25], ["Be", "2b", 0, 0, 0.5], ["Sn", "2d", 0, 0.5, 0.75], ["Se", "8g", 0.2159, 0.227, 0.6127]], "relaxed_in": "r²SCAN+rVV10", "starting_structure": "a calculated one from the Alexandria database"}, "ground_state": {"method": "r²SCAN+rVV10", "program": "our DFT code", "energy_above_hull_meV_per_atom": 15, "magnetic_order": "none"}, "notes_on_the_results": {"notes": ["VASP then ran HSE06 on five of the defect's structures and on the perfect cell, with the atoms held. Those are the states that were stable in r²SCAN or might become so, and the hybrid hasn't tested any other charge. The valence-band top is the perfect cell's highest level, moved by HSE06's own step from its k-point to the true top, and the gap of 1.4 eV is HSE06's by our DFT code. These values leave out spin–orbit coupling, which narrows the ground state's gap by 0.04 eV. The step from the perfect cell's highest filled level to the valence-band top is 0.19 eV, by two HSE06 runs in our DFT code on r²SCAN+rVV10's structures: the perfect supercell at its one k-point, and the crystal's own cell on a k-mesh. Having only one k-point shifts that level, usually downwards through the exact exchange, and counting the step from it cancels that error.", "A carrier is widely spread in the hybrid. In so small a cell its exchange with itself and the size correction then make its level too deep, so that isn't settled.", "A charge of +1 isn't counted, since its last carriers are probably the band's own, which only so small a cell holds near the defect.", "As the Fermi level rises through the gap, the defect's charge seems to go from +1 to 0, then −1, then −2. (+1/0) isn't settled, and came out 0.01 eV above the valence-band top and 1.42 eV below the conduction-band bottom. (0/−1) lies 0.48 eV above the valence-band top and 0.95 eV below the conduction-band bottom. (−1/−2) lies 0.90 eV above the valence-band top and 0.53 eV below the conduction-band bottom.", "At a charge of −2, with one unpaired electron and 56% of the atoms' spin on two Se and one Ag, it has 4 Se at 2.60 Å, where Sn had 4 Se at 2.56 Å. At a charge of −1, with two unpaired electrons and 59% of the atoms' spin on four Se and one Ag, it has 4 Se at 2.55 to 2.59 Å, where Sn had 4 Se at 2.56 Å. At a charge of 0, with one unpaired electron and 42% of the atoms' spin on two Se, it has 4 Se at 2.57 to 2.61 Å, where Sn had 4 Se at 2.56 Å. At a charge of +1, it has 4 Se at 2.56 to 2.60 Å, where Sn had 4 Se at 2.56 Å.", "Where a closed shell's last filled and first empty orbitals lay close in energy and were at least partly localised, our DFT code relaxed it in r²SCAN+rVV10 both without spin and as a triplet. For the charge of −1, where they lay 0.13 eV apart, the triplet was then relaxed in VASP too, and there it lies 0.01 eV higher than the closed shell. So the spin at −1 is unsure in r²SCAN+rVV10. Our DFT code then ran HSE06 on both spins, each held at its own structure in r²SCAN+rVV10. The higher spin's energy is VASP's for the closed shell plus our DFT code's difference, and its atoms' spins are our DFT code's, by Hirshfeld's partition. In HSE06 the triplet at −1 is 0.04 eV lower than the closed shell, and takes its place. That is too near for HSE06 to settle the spin. No state with opposed spins and no net moment was sought.", "At a charge of +1 a carrier has a wide orbital, which in so small a cell gains up to 0.11 eV too much by exchange with itself, so it may be bound that much less.", "Each charge's spin was chosen in PBEsol, unless a triplet was run as above, and at a k-point that splits degenerate levels, so a higher one may be the true one. Only the nearest neighbours are listed, so longer bonds may be left out.", "The closed shell at a charge of −3 didn't come out stable, but may be, since in r²SCAN the size correction and the valence-band top's move to HSE06's come to over two thirds of its level's height."]}, "run_times": {"this_property": ["Our DFT code, r²SCAN single point, 2 runs (8 atoms): 10 s (4×4×4 k-mesh) and 19 s (200 k-points) on 4 vCPUs (AMD EPYC).", "Our DFT code, r²SCAN single point with band energies, 3 runs (8 atoms): from 12 s (5×5×5 k-mesh, bands at 4 k-points) to 32 s (128 k-points, bands at 97 k-points) on 4 vCPUs (AMD EPYC), summing to 59 s.", "Our DFT code, HSE06 single point with band energies (8 atoms, 75 k-points, bands at 2 k-points): 68 s on 16 vCPUs (AMD EPYC).", "Our DFT code, r²SCAN DFPT Γ-point phonons, permittivity and Born charges with their ground state (8 atoms, 128 k-points, 9×9×9 k-mesh for the density and further k-points of its own for the field's response): 1.9 min on 16 vCPUs (AMD EPYC).", "pydefect, finite-size charge corrections, 36 runs: 1 to 4 s each on 4 vCPUs, summing to 80 s.", "Our DFT code, r²SCAN+rVV10 relaxation of a supercell's atoms, to compare its spins, 2 runs (48 atoms, 1 k-point): 95 s (2 steps) and 3.7 min (spin-polarised, 4 steps) on 4 vCPUs (Intel Xeon).", "Our DFT code, HSE06 single point of a supercell, to compare its spins, 2 runs (48 atoms, 1 k-point): 4.0 min and 9.8 min (spin-polarised) on 4 vCPUs (Intel Xeon).", "Our DFT code, HSE06 single point of the perfect supercell for the step to the valence-band top (48 atoms, 1 k-point): 16 s on 16 vCPUs (Intel Xeon).", "Our DFT code, HSE06 single point with band edges for the step to the valence-band top (8 atoms, 125 k-points): 14 s on 16 vCPUs (Intel Xeon).", "Its runs, timed or not, include those on the perfect crystal, and the semilocal search for the defect's structures."]}}